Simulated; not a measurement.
{"formula": "Lu2ZnO4", "space_group": "C2/m", "property": "band gap under pressure", "method": {"name": "r²SCAN, from cells of slightly less and more volume with the shape and atoms relaxed, at 0 K", "program": "dft", "known_error": "In our tests of r²SCAN on nine mostly stiff crystals without moments, the gap's dE/d ln V was on average 1.0 eV from the measured one and its dE/dP 7 meV per GPa, though a soft crystal's error per GPa can be many times that."}, "notes": ["The remaining notes are on the crystal's structure and ground state.", "The gap in r²SCAN is typically 20 to 30% too narrow, by our tests."], "caution": "Some of these results are doubtful; see the notes after them.", "values": {"gap_slope_with_pressure_meV_per_GPa": null, "gap_slope_with_log_volume_eV": null, "least_direct_gap_slope_with_log_volume_eV": null, "hydrostatic_bulk_modulus_GPa": 132}, "structure": {"cell": {"a": 13.191, "b": 3.449, "c": 9.628, "beta": 121.97}, "sites": [["Lu", "4i", 0.1124, 0, 0.4523], ["Lu", "4i", 0.3426, 0, 0.1866], ["Zn", "4i", 0.3508, 0, 0.7909], ["O", "4i", 0.0823, 0, 0.654], ["O", "4i", 0.2536, 0, 0.3692], ["O", "4i", 0.3001, 0, 0.9357], ["O", "4i", 0.4573, 0, 0.721]], "relaxed_in": "r²SCAN", "starting_structure": "a guess, made by putting other elements into a structure that a learned potential had relaxed, and scaling its cell"}, "ground_state": {"method": "r²SCAN", "program": "dft", "energy_above_hull_meV_per_atom": 79, "band_gap_eV": 3.23, "magnetic_order": "none"}, "notes_on_the_results": {"notes": ["With 2% less and more volume (steps of 0.02 in ln V), and the shape and atoms relaxed, the pressure changes by +2.73 and −2.55 GPa, which is a bulk modulus of 132 GPa. Each 1% of volume changes a by 0.29%, b by 0.39% and c by 0.14%, and the angles too.", "The r²SCAN gap changes by −4 meV when squeezed and by −9 meV when stretched. Those make no single slope. The squeezed side alone gives a dE/d ln V of 0.18 eV and the stretched side −0.44, and neither counts as a result.", "The least direct gap changes by −4 meV when squeezed and by −9 meV when stretched. Those make no single slope. The squeezed side alone gives a dE/d ln V of 0.18 eV and the stretched side −0.44, and neither counts as a result.", "The remaining notes are on the crystal's structure and ground state.", "The crystal's relaxation moved far from the starting structure."]}, "run_times": {"this_property": ["r²SCAN relaxation in a fixed cell, 7 runs (14 atoms, 216 k-points): from 16 s (3 steps) to 27 s (5 steps) on 16 vCPUs (AMD EPYC), summing to 2.4 min.", "r²SCAN single point with band energies, 3 runs (14 atoms, 54 k-points, bands at 61 k-points): 18 to 35 s each on 4 vCPUs (AMD EPYC), summing to 87 s.", "Together these used 44 vCPU-minutes."]}}